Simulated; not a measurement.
{"formula": "CaSi2B2O8", "space_group": "P-1", "property": "Seebeck coefficient against doping and temperature", "of": {"carriers": "electrons"}, "method": {"name": "Boltzmann equation at a constant relaxation time, on r²SCAN's bands with spin–orbit coupling", "program": "The DFT code and BoltzTraP2 26.3.1", "known_error": "In our only tests with gaps over 1 eV in r²SCAN, on three oxides and TiCoSb, whose gaps reach 2.2 eV, it fell short of all 14 measured coefficients, typically by a third."}, "notes": ["BoltzTraP2 interpolated the bands from 344 k-points that symmetry leaves distinct, and misses further points near the edges by about 1 meV.", "Each mass is that of one parabolic band with as many electrons and the same conductivity or Seebeck coefficient.", "The values without an axis are for grains of all orientations side by side. In so low a symmetry the axes are the conductivity's principal ones, which are found anew at each doping and temperature.", "While one sign of carrier conducts, the coefficient depends on how the relaxation time changes with energy, and not on its length. The second set of values has scattering in proportion to the density of states, which in doped crystals missed measurements by more, nearly always falling short, and sometimes had the wrong sign.", "Doping only moves the Fermi level in the static crystal's bands, which is crude at 10²¹ per cm³. Phonon drag and polarons are left out, and whether the crystal can be so doped or so heated isn't calculated.", "The remaining notes are on the crystal's structure and ground state.", "The gap in r²SCAN is typically 20 to 30% too narrow, by our tests."], "structure": {"cell": {"a": 5.65, "b": 5.676, "c": 7.011, "alpha": 104.13, "beta": 90.91, "gamma": 95.82}, "sites": [["Ca", "2i", 0.0822, 0.3171, 0.2211], ["Si", "2i", 0.3152, 0.8254, 0.5109], ["Si", "2i", 0.4344, 0.9054, 0.1564], ["B", "2i", 0.0576, 0.2036, 0.7691], ["B", "2i", 0.3829, 0.5268, 0.7759], ["O", "2i", 0.0406, 0.7621, 0.4113], ["O", "2i", 0.1295, 0.8798, 0.109], ["O", "2i", 0.1906, 0.4353, 0.8792], ["O", "2i", 0.2422, 0.0202, 0.7376], ["O", "2i", 0.3014, 0.5797, 0.6021], ["O", "2i", 0.3873, 0.074, 0.3947], ["O", "2i", 0.4276, 0.6434, 0.2571], ["O", "2i", 0.4897, 0.2103, 0.0829]], "relaxed_in": "r²SCAN", "starting_structure": "a calculated one from the Materials Cloud three-dimensional crystals database, as copied in the data set Massive Atomic Diversity"}, "values": {"net_doping_per_cm3": [1e+18, 1e+19, 1e+20, 1e+21], "seebeck_coefficient_microvolt_per_K": {"300 K": [-493, -298, -130, -47], "600 K": [-605, -408, -223, -87], "900 K": [-671, -473, -281, -115]}, "seebeck_coefficient_with_scattering_by_density_of_states_microvolt_per_K": {"300 K": [-434, -241, -75, -11], "600 K": [-526, -329, -144, -24], "900 K": [-585, -387, -196, -44]}, "seebeck_coefficient_by_axis_microvolt_per_K": {"best conducting": {"300 K": [-493, -298, -129, -49], "600 K": [-603, -406, -222, -92], "900 K": [-672, -474, -282, -121]}, "second": {"300 K": [-494, -299, -134, -51], "600 K": [-612, -416, -232, -93], "900 K": [-680, -482, -290, -122]}, "third": {"300 K": [-492, -297, -129, -37], "600 K": [-600, -403, -217, -67], "900 K": [-658, -460, -266, -92]}}, "conductivity_over_relaxation_time_1e18_per_ohm_m_s": {"300 K": [0.029, 0.29, 2.8, 23], "600 K": [0.027, 0.27, 2.6, 21], "900 K": [0.023, 0.23, 2.3, 18]}, "conductivity_over_relaxation_time_by_axis_1e18_per_ohm_m_s": {"best conducting": {"300 K": [0.04, 0.4, 3.8, 30], "600 K": [0.036, 0.36, 3.5, 28], "900 K": [0.032, 0.32, 3.1, 26]}, "second": {"300 K": [0.025, 0.25, 2.4, 22], "600 K": [0.023, 0.23, 2.3, 20], "900 K": [0.021, 0.21, 2.1, 18]}, "third": {"300 K": [0.022, 0.22, 2.1, 16], "600 K": [0.02, 0.2, 1.9, 14], "900 K": [0.017, 0.17, 1.6, 12]}}, "fermi_level_above_the_conduction_band_bottom_eV": {"300 K": [-0.08, -0.02, 0.07, 0.26], "600 K": [-0.23, -0.1, 0.03, 0.25], "900 K": [-0.4, -0.22, -0.03, 0.21]}, "conductivity_mass_in_electron_masses": {"300 K": [0.97, 0.98, 1.0, 1.2], "600 K": [1.1, 1.1, 1.1, 1.3], "900 K": [1.2, 1.2, 1.2, 1.5]}, "seebeck_mass_in_electron_masses": {"300 K": [1.0, 1.0, 1.1, 1.6], "600 K": [1.2, 1.2, 1.3, 1.5], "900 K": [1.3, 1.3, 1.4, 1.4]}, "highest_power_factor_over_relaxation_time_1e10_W_per_m_K2_s": {"300 K": 5.8, "600 K": 17, "900 K": 27}, "doping_at_that_power_factor_per_cm3": {"300 K": 4e+20, "600 K": 5e+20, "900 K": 5e+20}, "seebeck_coefficient_at_that_power_factor_microvolt_per_K": {"300 K": -72, "600 K": -122, "900 K": -156}, "with_a_coefficient_of_at_least_100_microvolt_per_K": {"highest_power_factor_over_relaxation_time_1e10_W_per_m_K2_s": {"300 K": 5.2}, "doping_at_that_power_factor_per_cm3": {"300 K": 2e+20}, "seebeck_coefficient_at_that_power_factor_microvolt_per_K": {"300 K": -100}}, "gap_of_these_bands_eV": 6.74}, "ground_state": {"method": "r²SCAN", "program": "dft", "energy_above_hull_meV_per_atom": 159, "magnetic_order": "none"}, "notes_on_the_results": {"notes": ["The bands have a gap of 6.74 eV, against a gap of 6.74 eV without spin–orbit coupling.", "Within 0.3 eV of their bottom, the conduction bands have minima at the zone-boundary point k = (0.5, 0, −0.5) (one valley) and at the zone-boundary point k = (0, 0.5, 0) (one valley, 0.12 eV higher). Here k is in the reciprocal axes of the conventional cell. Valleys with a barrier of under 15 meV between them count as one.", "The highest power factor is sought among the dopings of 10¹⁷ to 10²¹ per cm³ that give the coefficient the carriers' own sign, and leave the Fermi level within 0.5 eV of the gap. At 300 K its coefficient is under 100 μV/K in size, so the carriers' own conduction of heat would leave a poor thermoelectric.", "The remaining notes are on the crystal's structure and ground state.", "The crystal lies 159 meV per atom above another structure of this formula, a measured one (COD 9011472) in space group Pnma."]}, "run_times": {"this_property": ["r²SCAN+SOC single point with band energies, 3 runs (26 atoms, 48 k-points): from 33 s (bands at 143 k-points) to 1.9 min (bands at 142 k-points) on 16 vCPUs, summing to 3.5 min.", "BoltzTraP2, band interpolation and Boltzmann transport (26 atoms, 14 bands, 344 irreducible k-points): 7 s on 4 vCPUs (AMD EPYC).", "BoltzTraP2, band interpolation and search for valleys (26 atoms, 14 bands, 344 irreducible k-points): 3 s on 4 vCPUs (AMD EPYC).", "Together these used 56 vCPU-minutes."]}}